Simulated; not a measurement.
{"formula": "CaFeP4O12", "space_group": "C2/c", "property": "electric field gradients and quadrupole couplings", "method": {"name": "r²SCAN+U (U = 2.5 eV on Fe)", "program": "dft", "known_error": "In our tests on 74 crystals, none a known magnet or with a U, 83 quadrupole couplings lay typically 10% from the measured ones, but small ones can be far off, and in four salts with nearly degenerate d orbitals Fe's Mössbauer splittings were mostly 1.6 to 3 times too large."}, "notes": ["The gradients are for atoms at rest. Vzz is the tensor's principal value of largest size. A coupling is the size of eQVzz/h, for the isotope's tabulated quadrupole moment Q (Stone, IAEA, INDC(NDS)-0833, 2021). A site's number counts its element's sites in the structure's order.", "The gradients are those of the magnetic state, whose order, uneven filling of the orbitals or slight distortion can give a site a gradient or an asymmetry that the structure's symmetry forbids. Where it makes a site's atoms differ, the largest is given. An NQR line leaves out the hyperfine field of that order, which would split it.", "The remaining notes are on the crystal's structure and ground state.", "In our tests on oxides, the gap in r²SCAN with a U missed measured ones by 0.5 eV on average, and was about as often too wide as too narrow.", "r²SCAN+U can choose the wrong magnetic order, or give one to a crystal that really has none."], "caution": "The crystal's structure or ground state is in some doubt; see the notes after the results.", "values": {"sites": {"Ca": {"Vzz_1e21_V_per_m2": -1.84, "asymmetry": 0.24, "isotope": "43Ca", "quadrupole_coupling_size_MHz": 1.82, "highest_NQR_line_MHz": 0.388}, "Fe": {"Vzz_1e21_V_per_m2": 17.0, "asymmetry": 0.05}, "P1": {"Vzz_1e21_V_per_m2": -7.49, "asymmetry": 0.54}, "P2": {"Vzz_1e21_V_per_m2": -6.71, "asymmetry": 0.73}, "O1": {"Vzz_1e21_V_per_m2": 8.12, "asymmetry": 0.11, "Vzz_axis": "towards a neighbouring P", "isotope": "17O", "quadrupole_coupling_size_MHz": 5.02, "highest_NQR_line_MHz": 1.5}, "O2": {"Vzz_1e21_V_per_m2": 8.6, "asymmetry": 0.31, "Vzz_axis": "towards a neighbouring P", "isotope": "17O", "quadrupole_coupling_size_MHz": 5.32, "highest_NQR_line_MHz": 1.57}, "O3": {"Vzz_1e21_V_per_m2": 13.5, "asymmetry": 0.39, "Vzz_axis": "at 25° to its shortest bond (to P)", "isotope": "17O", "quadrupole_coupling_size_MHz": 8.37, "highest_NQR_line_MHz": 2.44}, "O4": {"Vzz_1e21_V_per_m2": 14.1, "asymmetry": 0.24, "Vzz_axis": "at 20° to its shortest bond (to P)", "isotope": "17O", "quadrupole_coupling_size_MHz": 8.74, "highest_NQR_line_MHz": 2.59}, "O5": {"Vzz_1e21_V_per_m2": 9.02, "asymmetry": 0.27, "Vzz_axis": "towards a neighbouring P", "isotope": "17O", "quadrupole_coupling_size_MHz": 5.59, "highest_NQR_line_MHz": 1.65}, "O6": {"Vzz_1e21_V_per_m2": 9.91, "asymmetry": 0.05, "Vzz_axis": "towards a neighbouring P", "isotope": "17O", "quadrupole_coupling_size_MHz": 6.13, "highest_NQR_line_MHz": 1.84}}}, "structure": {"cell": {"a": 12.355, "b": 8.741, "c": 9.964, "beta": 119.43}, "sites": [["Ca", "4e", 0, 0.549, 0.25], ["Fe", "4c", 0.25, 0.25, 0], ["P", "8f", 0.0043, 0.2208, 0.472], ["P", "8f", 0.1912, 0.0021, 0.6982], ["O", "8f", 0.0402, 0.3595, 0.4198], ["O", "8f", 0.0522, 0.2392, 0.9252], ["O", "8f", 0.0871, 0.1198, 0.1756], ["O", "8f", 0.1233, 0.1119, 0.5523], ["O", "8f", 0.2098, 0.4214, 0.8209], ["O", "8f", 0.2294, 0.0854, 0.8438]], "relaxed_in": "r²SCAN+U (U = 2.5 eV on Fe)", "starting_structure": "a calculated one from the Materials Project"}, "ground_state": {"method": "r²SCAN+U", "program": "dft", "energy_above_hull_meV_per_atom": 0, "magnetic_order": "antiferromagnetic"}, "notes_on_the_results": {"notes": ["By Löwdin's projections, O3's p orbital along the axis of Vzz holds 1.47 electrons, and the two across it 1.80 each on average; O4's p orbital along the axis of Vzz holds 1.48 electrons, and the two across it 1.81 each on average; O6's p orbital along the axis of Vzz holds 1.58 electrons, and the two across it 1.79 each on average. These counts move charge from anions to cations, so they compare only between sites with like neighbours, and to about 0.03 electron. In our tests such counts followed large changes of a gradient, but not always those of about 10%.", "The remaining notes are on the crystal's structure and ground state.", "The electrons with a U may settle in several states, and this is the lowest that a search found in this cell."]}, "run_times": {"this_property": ["r²SCAN+U single point with electric field gradients (36 atoms, 84 k-points, spin-polarised): 84 s on 16 vCPUs (AMD EPYC).", "r²SCAN+U single point (36 atoms, 84 k-points, spin-polarised): 1.8 min on 16 vCPUs (AMD EPYC).", "Together these used 51 vCPU-minutes."]}}